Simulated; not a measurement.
{"material": "amorphous Zr₅₈Bi₁₉Ti₁₆Hf₇ oxide", "nominal_atomic_percent": {"Bi": 6.54, "Hf": 2.41, "O": 65.58, "Ti": 5.51, "Zr": 19.97}, "how_its_cells_were_made": "The learned potential PET-MAD-S 1.6 cooled 6 melts of about 100 atoms (starting temperature 3500 to 4300 K) at 77 to 260 K/ps, with its pressure corrected to DFT's, to 45% of their starting temperature, and then to 300 K in a few ps. VASP, in r²SCAN+rVV10 without spin, then relaxed each glass's atoms and volume at 0 K. Springs kept the hot anions from pairing. So fast a quench leaves more disorder than a real glass has, and the composition may really crystallise or unmix.", "cell": "Number 6 of 6. One cell's values scatter about the glass's.", "atoms_in_the_cell": {"Bi": 8, "Hf": 2, "O": 66, "Ti": 5, "Zr": 20}, "structure": {"method": "A learned potential's quench, last relaxed in r²SCAN+rVV10 by our DFT code.", "cubic_cell_side_angstrom": 10.969, "positions_angstrom": {"Bi": [[8.72, 10.63, 5.43], [0.22, 2.64, 5.85], [4.38, 8.36, 10.13], [4.94, 5.98, 2.95], [0.32, 7.87, 8.75], [8.71, 5.47, 2.63], [5.09, 9.87, 3.47], [8.46, 5.47, 8.5]], "Hf": [[0.05, 0.47, 8.68], [5.65, 0.51, 10.86]], "O": [[0.04, 0.73, 10.67], [7.01, 2.28, 0.87], [8.65, 3.32, 2.98], [5.35, 7.67, 4.33], [1.52, 9.06, 7.41], [7.1, 6.1, 6.86], [1.3, 9.09, 10.8], [3.95, 10.05, 0.27], [6.12, 1.88, 6.52], [6.09, 2.52, 3.9], [8.28, 10.48, 3.26], [10.7, 6.51, 0.75], [10.29, 3.48, 0.57], [2.38, 3.63, 10.3], [9.54, 1.74, 8.67], [6.51, 10.0, 5.21], [1.51, 1.59, 1.67], [8.07, 3.41, 9.79], [8.37, 1.68, 4.86], [0.18, 3.99, 3.92], [10.82, 8.87, 2.38], [5.33, 7.31, 0.74], [9.36, 1.19, 1.71], [8.09, 7.85, 2.25], [3.61, 2.12, 3.07], [2.44, 7.32, 5.12], [2.22, 1.97, 5.32], [2.15, 6.49, 10.91], [1.76, 10.14, 4.88], [5.57, 2.5, 9.53], [4.8, 4.21, 1.17], [8.13, 7.57, 9.46], [6.46, 8.97, 7.67], [0.16, 1.29, 3.91], [8.37, 8.02, 5.27], [2.22, 6.72, 8.05], [6.17, 5.2, 9.11], [0.35, 0.51, 6.68], [7.69, 0.14, 7.44], [3.71, 1.5, 0.09], [4.21, 0.37, 4.84], [9.92, 9.75, 8.59], [2.17, 0.36, 9.04], [5.12, 0.12, 8.92], [0.19, 5.09, 9.08], [0.02, 6.98, 4.37], [7.6, 0.6, 9.99], [10.06, 6.84, 7.25], [3.52, 4.57, 4.1], [5.52, 4.23, 5.86], [6.82, 5.23, 3.6], [3.82, 1.37, 7.11], [2.07, 7.08, 2.59], [1.5, 2.64, 7.97], [4.63, 6.85, 6.97], [2.25, 10.05, 2.35], [8.7, 9.39, 0.29], [1.61, 4.32, 1.92], [6.31, 9.34, 10.47], [3.91, 9.49, 6.72], [3.84, 4.14, 7.99], [6.04, 0.19, 1.96], [8.1, 3.59, 7.11], [1.39, 4.76, 6.03], [8.97, 5.09, 5.06], [7.55, 5.54, 0.69]], "Ti": [[5.31, 5.22, 7.43], [9.1, 9.38, 2.03], [1.17, 7.58, 0.94], [2.94, 7.84, 6.77], [9.59, 6.71, 5.52]], "Zr": [[3.16, 3.11, 1.35], [7.33, 7.62, 0.38], [7.53, 1.48, 2.75], [2.35, 0.0, 6.65], [1.31, 8.56, 3.77], [6.36, 4.01, 10.84], [10.71, 2.65, 2.46], [4.39, 2.57, 5.05], [2.12, 0.79, 3.55], [1.66, 5.36, 4.04], [3.45, 2.14, 8.99], [1.83, 4.65, 7.95], [6.45, 7.82, 6.01], [7.44, 3.61, 5.14], [5.5, 10.89, 6.92], [2.0, 10.94, 0.33], [7.89, 9.65, 9.05], [7.38, 2.08, 8.21], [0.78, 4.85, 0.01], [9.14, 1.9, 10.77]]}}, "density": {"method": "The volume that VASP's r²SCAN+rVV10 gave after the learned potential's quench.", "known_error": "It was 4% from the measured density (root mean square) in 45 oxide glasses and dense films.", "g_per_cm3": 6.48}, "thermal_conductivity": {"method": "Calculated by the harmonic theory of Allen and Feldman, in r²SCAN+rVV10 without spin, by our plane-wave PAW DFT code. That relaxed the cell's atoms again at its volume, to 0.003 eV/Å, and found its force constants by perturbation theory, at 500 eV and Γ. They were interpolated to 4×4×4 wavevectors, with the long-ranged forces of the Born charges. A mode's diffusivity sums its couplings to the others by the heat flux, and we gave that sum's delta function a Gaussian's standard deviation of 1 meV, which is four spacings of the lower half of the modes. The modes have Bose–Einstein statistics, and the structure is frozen at every temperature. Anharmonicity, the long free paths of sound waves, any electrons' heat and a film's interfaces are left out.", "known_error": "It usually reads low, and it failed its check on films. For about 55 bulk oxide glasses at room temperature, it gave a median 0.8 of the measured value, and 0.65 to 1.1 for eight in ten. About a quarter of those were measured as diffusivities, which we multiplied by our own heat capacities. For 19 oxide and nitride films the median was 0.8 too, but that range was 0.5 to 1.6, and it predicted the changes between one laboratory's films no better than assuming none. In–Zn and In–Ga–Zn oxides read 0.45 to 0.75, and no oxide of Hf or Zr could be checked. Other temperatures are nearly unchecked, and the cold values can be much lower still, as Si₃N₄'s was at 100 K.", "cautions": ["Some of these results are doubtful; see the notes after them."], "at_300_k_w_per_m_k": 0.869, "along_x_y_and_z_at_300_k_w_per_m_k": [0.771, 0.882, 0.954], "by_temperature_w_per_m_k": {"100 K": 0.405, "150 K": 0.584, "200 K": 0.714, "250 K": 0.805, "300 K": 0.869, "400 K": 0.948, "500 K": 0.991, "600 K": 1.02}, "notes_on_the_results": {"cautions": ["In this cell, some interpolated modes away from Γ are imaginary, and are left out."]}}, "dielectric_response": {"method": "Perturbation theory in r²SCAN+rVV10 by our DFT code, on a shifted 2×2×2 mesh, with the ions' part from the harmonic modes at Γ. One soft mode can dominate that part in a cell.", "known_error": "These weren't themselves checked against measurements. In 356 oxide cells both constants were a median 2% above those of a method in VASP, whose static constant erred by about 25% against measured oxides. That one was 1.6 to 1.8 times too high for five of nine films with much La or Zr, and only 0.4 to 0.6 of the four highest measured constants, those of Nb₂O₅, SrTa₂O₆, LaLuO₃ and a bismuth borate.", "electronic_dielectric_constant": 5.03, "static_dielectric_constant": 35.4, "mean_born_charges_e": {"Bi": 4.35, "Hf": 5.13, "O": -2.63, "Ti": 4.59, "Zr": 5.28}}, "notes_on_the_results": {"remarks": ["2 of the 6 melts showed Bragg peaks at first, and ended amorphous only when cooled again, faster."]}, "run_times": ["r²SCAN+rVV10 relaxation, perturbation theory with a field and Allen–Feldman sums in our DFT code (101 atoms): 664 s on 16 vCPUs (AMD EPYC)."]}